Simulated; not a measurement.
{"formula": "Ba6CuAg2", "space_group": "P2_1/c", "property": "relaxed structure and formation energy", "method": {"name": "r²SCAN", "program": "dft", "known_error": "On alloys and other crystals with few anions or none in our tests, it missed measured formation enthalpies by 0.05 eV per atom and volumes by 1.5% on average. Its competing phases and elements may have used any of our builds. Put on one zero, their energies agreed within 0.13 meV per atom in nine of ten, but about one magnetic run in fifty ended in another state."}, "notes": ["A learned potential took the relaxation's first steps, and DFT finished it. No distortion of lower symmetry was looked for, except any that an order of spins or orbitals brings, so the crystal may be unstable against one.", "The hull is built from a list of measured and predicted phases of these elements, in the same method. Most of those were relaxed by a learned potential and then loosely by DFT, which in a few left the potential's cell as it was.", "In our tests the cohesive energies of 22 transition metals missed by 0.4 eV per atom on average, and a compound carries its elements' errors in proportion.", "The states at the Fermi level are averaged over about 0.1 eV.", "A label such as Ba1 counts that element's sites, in the structure's order.", "The formation energy is relative to bcc Ba, fcc Cu and fcc Ag.", "Our list of phases has no other structure of this formula, so none was compared."], "caution": "Some of these results are doubtful; see the notes after them.", "values": {"formation_energy_eV_per_atom": -0.091, "energy_above_hull_meV_per_atom": 36, "cohesive_energy_eV_per_atom": 2.52, "band_gap_eV": 0.0, "states_at_fermi_level_per_eV_per_atom": 0.73, "unenhanced_sommerfeld_coefficient_mJ_per_K2_per_mol_of_atoms": 1.73, "density_g_per_cm3": 4.44, "volume_Å3_per_atom": 45.84, "magnetic_order": "ferromagnetic", "kind_of_order_is_decided_in_this_method": false, "net_moment_μB_per_formula_unit": 0.62, "dimensions_of_bonding": 3, "is_polar": false, "nearest_neighbours_Å": {"Ba–Cu": 3.11, "Ba–Ag": 3.43}, "neighbours": {"Ba1": "1 Cu at 3.22 Å and 3 Ag (1 at 3.48, 1 at 3.58 and 1 at 3.99 Å)", "Ba2": "1 Cu at 3.11 Å, 3 Ag (1 at 3.46, 1 at 3.54 and 1 at 4.38 Å) and 1 Ba at 4.24 Å", "Ba3": "1 Cu at 3.24 Å and 2 Ag at 3.43 and 3.53 Å", "Cu": "6 Ba (2 at 3.11, 2 at 3.22 and 2 at 3.24 Å) [octahedron]", "Ag": "8 Ba at 3.43 to 4.38 Å and 1 Cu at 4.38 Å"}, "lowest_mixture_of_other_formulas": [{"formula": "BaAg", "space_group": "Pnma", "share_of_atoms": 0.444, "formation_energy_eV_per_atom": -0.267, "structure_is_from": "the Materials Project"}, {"formula": "Ba", "share_of_atoms": 0.333}, {"formula": "BaCu", "space_group": "P6_3/mmc", "share_of_atoms": 0.222, "formation_energy_eV_per_atom": -0.039, "structure_is_from": "the Materials Project"}], "energy_above_that_mixture_meV_per_atom": 36}, "structure": {"cell": {"a": 8.004, "b": 8.786, "c": 13.964, "beta": 122.83}, "sites": [["Ba", "4e", 0.1057, 0.1794, 0.4342], ["Ba", "4e", 0.2562, 0.6683, 0.4271], ["Ba", "4e", 0.399, 0.0366, 0.2514], ["Cu", "2a", 0, 0, 0], ["Ag", "4e", 0.1873, 0.1196, 0.7402]], "relaxed_in": "r²SCAN", "before_relaxation": {"source": "a calculated one from the Alexandria database", "space_group": "P2_1/c", "cell": {"a": 7.935, "b": 8.907, "c": 14.183, "beta": 123.6}, "sites": [["Ba", "4e", 0.0995, 0.1807, 0.4323], ["Ba", "4e", 0.2649, 0.6734, 0.4314], ["Ba", "4e", 0.4003, 0.0391, 0.25], ["Cu", "2a", 0, 0, 0], ["Ag", "4e", 0.1888, 0.119, 0.746]]}}, "notes_on_the_results": {"notes": ["The magnetic order is undecided, since a rougher run with opposed spins, which are slight within the atomic spheres, ended near or below parallel spins and wasn't followed up. DFT often gives a metal weak moments that the real one lacks, so this one's may not be real."]}, "run_times": {"relaxation_and_ground_state": ["The learned potential PET-MAD, first guess at the structure, which DFT may not use (18 atoms): 8 s on 4 vCPUs (AMD EPYC).", "r²SCAN single point (18 atoms, 12 k-points, spin-polarised): 1.9 min on 4 vCPUs (AMD EPYC).", "r²SCAN single point, 8 runs (18 atoms, 48 k-points, light settings): from 14 s to 2.5 min (spin-polarised) on 16 vCPUs (AMD EPYC), summing to 9.8 min.", "r²SCAN relaxation, 5 runs (18 atoms): from 37 s (120 k-points, 2 steps) to 2.7 min (60 k-points, spin-polarised, 6 steps) on 16 vCPUs (AMD EPYC), summing to 7.5 min.", "r²SCAN single point with band energies (18 atoms, 120 k-points, bands at 102 k-points, spin-polarised): 2.9 min on 16 vCPUs (AMD EPYC).", "Together these used 5.5 vCPU-hours."]}}